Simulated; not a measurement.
{"formula": "Au3In", "space_group": "Pmmn", "property": "lattice thermal conductivity", "of": {"temperature_K": 300}, "method": {"name": "the phonons' Boltzmann equation with three-phonon, four-phonon and isotope scattering but none by electrons, and wave-like tunnelling between branches, on forces from r²SCAN", "program": "The DFT code, phono3py 4.13 and FourPhonon 1.3, with our own scripts for the force constants", "known_error": "In our tests near 300 K, some in PBEsol, crystals that were too anharmonic for this method or had imaginary modes came out at 0.3 to 4 times the measured value."}, "notes": ["In r²SCAN the crystal has no gap, or one of under 0.1 eV. Heat that electrons carry, which is most of a good metal's, is left out, and so is their scattering of phonons. In our test, InAs, InSb and black phosphorus, whose calculated gaps are under 0.1 eV, came within 13% of their measured conductivities. Cu, TiC and θ-TaN came within 15% of the lattice's part in published calculations that have that scattering, but W was 4 times as high. Al was about 2 to 3.5 times as high as published even without it. TiN, HfN, TaC and NbC, which were checked for their high values, were 4 to 9 times as high as published lattice parts.", "The supercells' electrons are smeared by 0.2 eV, which weakens any anomaly that comes from the Fermi surface.", "Wavevectors q are in the reciprocal axes of the conventional cell.", "The values leave out spin–orbit coupling."], "caution": "Some of these results are doubtful; see the notes after them.", "values": {"conductivity_W_per_m_K": null}, "structure": {"origin_choice": 2, "cell": {"a": 4.745, "b": 6.01, "c": 5.157}, "sites": [["Au", "2a", 0.25, 0.25, 0.1612], ["Au", "4e", 0.25, 0.0016, 0.6651], ["In", "2b", 0.25, 0.75, 0.1707]], "relaxed_in": "r²SCAN", "starting_structure": "a measured one from the Crystallography Open Database"}, "ground_state": {"method": "r²SCAN", "program": "dft", "energy_above_hull_meV_per_atom": 1, "magnetic_order": "none"}, "notes_on_the_results": {"notes": ["The conductivity isn't settled, since in displacements as large as thermal motion's at 300 K the cubic forces are 32.0% of the harmonic ones, and we trust force constants of the lattice at rest only up to 30%. The fitted force constants give no imaginary phonon.", "Its phonons' widths are on average 20.0% of their frequencies, counting none as over 100%, where we trust this perturbation theory only up to 8%. The solution itself came to 0.43 W/(m K), as a mean over directions. That and the figures below may be far off, and count as no values. In our tests, crystals that were too anharmonic mostly came out at 0.4 to 0.9 times their measured conductivities, but CuI at 4 times. The force constants were fitted to the forces in 140 randomly displaced supercells, without the long-range forces of Born charges, which need a gap.", "By direction, the solution came to 0.52 W/(m K) along a, 0.38 along b and 0.40 along c.", "The heat capacity is 2.22 MJ/(m³ K). In displacements as large as classical thermal motion's, the cubic forces are 32% of the harmonic ones. The strongest bonds set that figure, which says little of a loosely held atom. Over all the modes, most of which carry little heat, the phonons' widths are on average 20.0% of their frequencies. Four-phonon collisions make 26% of the scattering of those that carry the heat.", "Half of the heat is carried by phonons below 26 cm⁻¹, and nine tenths below 83, in a spectrum that reaches 149. Half is carried by free paths of over 2.6 nm, in modes that hold 0.98% of the heat capacity. Half is carried by phonons that are faster than 1.1 km/s, and half by those that live longer than 2.3 ps. These medians follow whichever modes still carry the heat, so more scattering can raise them.", "By frequency, in steps of 20 cm⁻¹ from zero, the shares of the heat are 33, 35, 13, 9, 5 and 3%, with 3% above 120. By branch, counted from the lowest at each wavevector, the first 6 carry 13, 21, 30, 3, 3 and 4%, and the other 18 together 27%.", "These are the 8 modes with the largest shares of the heat on this mesh of 1,287 wavevectors, each with its number of equivalent wavevectors, its frequency, speed and lifetime, and their joint share: branch 3 at q = (1/13, 0, 0), ×2, 17 cm⁻¹, 3.1 km/s, 14 ps, 4.1%; branch 3 at q = (1/13, 0, 1/11), ×4, 25 cm⁻¹, 3.0 km/s, 7.8 ps, 4.0%; branch 3 at q = (0, 0, 1/11), ×2, 18 cm⁻¹, 3.0 km/s, 13 ps, 3.8%; branch 3 at q = (1/13, 1/9, 0), ×4, 25 cm⁻¹, 3.0 km/s, 6.8 ps, 3.5%; branch 3 at q = (0, 1/9, 0), ×2, 18 cm⁻¹, 2.8 km/s, 12 ps, 3.5%; branch 3 at q = (1/13, 1/9, 1/11), ×8, 30 cm⁻¹, 2.8 km/s, 3.4 ps, 2.7%; branch 3 at q = (0, 1/9, 1/11), ×4, 25 cm⁻¹, 2.8 km/s, 5.3 ps, 2.5%; branch 2 at q = (0, 0, 1/11), ×2, 8 cm⁻¹, 1.3 km/s, 28 ps, 1.6%. The modes nearest Γ also stand for the longer waves that the mesh misses, so their shares, and those of the lowest frequencies, depend on the mesh. The four-phonon rates are sampled at random, so the lifetime and share of a mode that is scattered mostly that way can be far off.", "It would be 22% higher without four-phonon scattering, the same with one isotope of each element, and the same by relaxation times, which treat every collision as resisting the flow. Tunnelling between modes gives 45% of it, or 0.20 W/(m K), which is left out of the shares of the heat above. Tunnelling isn't calculated again for any figure in grains, with one isotope or without four-phonon scattering. Our own correction for the longest sound waves, which phono3py's mesh samples poorly, gives 7% of the conductivity. In grains of 100 nm, whose walls scatter every phonon, it is 0.41 W/(m K), or 95% as much.", "At 300 K its phonons are strongly damped. Heat then also shifts their frequencies, which is left out, and can change the value by a third or more.", "A separate calculation of its harmonic spectrum, by frozen waves, found no imaginary mode at its own wavevectors.", "The remaining notes are on the crystal's structure and ground state.", "Learned potentials relaxed some other structures of this formula and put them higher, and DFT didn't calculate them, so one may still be lower."]}, "run_times": {"this_property": ["Drawing of randomly displaced supercells: 1 s on 4 vCPUs (AMD EPYC).", "r²SCAN single point, 144 runs: from 15 s (24 atoms, 40 k-points) to 80 s (40 atoms, 80 k-points) on 16 vCPUs, summing to 74 min.", "phono3py and FourPhonon, phonon Boltzmann transport with three-phonon scattering and randomly sampled four-phonon processes, after a fit of force constants to given forces (8 atoms, 1,287 three-phonon q-points): 3.6 min on 16 vCPUs (AMD EPYC).", "Together these used 21 vCPU-hours."]}}